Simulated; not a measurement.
{"formula": "KGaBiH", "space_group": "P3m1", "property": "effective masses", "method": {"name": "r²SCAN+rVV10 without spin–orbit coupling or phonons, as the bare bands' conductivity masses, averaged over each edge's carriers at 300 K", "program": "The DFT code and BoltzTraP2 26.3.1", "known_error": "In our tests on two lead chalcogenides, of whose gaps spin–orbit coupling takes much, masses without it were about four times the measured ones or more."}, "notes": ["A carrier's mass is the harmonic mean over directions.", "The distance to the next band is the least at one k-point, among the states within 0.1 eV of the edge.", "Spin–orbit coupling splits a degenerate valence top, and can make the holes' density-of-states mass lighter.", "The remaining notes are on the crystal's structure and ground state.", "Without spin–orbit coupling, the gap in r²SCAN+rVV10 of a compound of Pb, Bi or Po can be far wider than the real one, as it is in PbTe and Bi₂Te₃.", "With spin–orbit coupling a gap in r²SCAN+rVV10 is usually too narrow, so it needn't be nearer the real one than the gap without."], "caution": "Some of these results are doubtful; see the notes after them.", "structure": {"cell": {"a": 4.448, "c": 5.894}, "sites": [["K", "1a", 0, 0, 0], ["Ga", "1b", "1/3", "2/3", 0.3875], ["Bi", "1c", "2/3", "1/3", 0.5565], ["H", "1b", "1/3", "2/3", 0.1105]], "relaxed_in": "r²SCAN+rVV10", "starting_structure": "a calculated one from the Alexandria database"}, "values": {"electron_mass_mₑ": 0.027, "electron_masses_by_direction_mₑ": {"in the ab plane": 0.018, "along c": 0.34}, "electron_density_of_states_mass_mₑ": 0.042, "effective_density_of_conduction_states_at_300_K_per_cm3": 2.2e+17, "conduction_bottom_at": "A", "distance_to_the_next_conduction_band_eV": 2.95, "hole_mass_mₑ": 0.34, "hole_masses_by_direction_mₑ": {"in the ab plane": 0.23, "along c": 5.3}, "hole_density_of_states_mass_mₑ": 0.95, "effective_density_of_valence_states_at_300_K_per_cm3": 2.3e+19, "valence_top_at": "A", "distance_to_the_next_valence_band_eV": 0.0}, "ground_state": {"method": "r²SCAN+rVV10", "program": "dft", "energy_above_hull_meV_per_atom": 0, "magnetic_order": "none"}, "notes_on_the_results": {"notes": ["Spin–orbit coupling, which is left out, takes much of HSE06's gap, so the real masses may be far from these, and even several times lighter.", "Two bands meet at the valence top, to within 5 meV.", "With spin–orbit coupling HSE06 leaves little or no gap, so the real crystal may be a semimetal without these band edges."]}, "run_times": {"this_property": ["r²SCAN+rVV10 single point with band energies, 6 runs (4 atoms, 288 k-points): from 6 s (bands at 62 k-points) to 14 s (bands at 320 k-points) on 4 vCPUs, summing to 55 s.", "BoltzTraP2, band interpolation and Boltzmann transport (4 atoms, 3 bands, 465 irreducible k-points): 30 s on 4 vCPUs (AMD EPYC).", "Together these used 5.7 vCPU-minutes."]}}